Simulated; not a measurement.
{"formula": "RbNpI2Br6", "space_group": "P-1", "property": "orbital make-up of the electronic states", "method": {"name": "r²SCAN+rVV10, with Löwdin's projections of the states", "program": "our DFT code", "known_error": "In our tests on 61 crystals, our DFT code and VASP agreed within 0.05 eV on a centre and 1 point on a share nine times in ten, but another choice of orbitals often changes a share by 10 to 60% of itself, and typically moves a centre by 0.1 eV, or by 0.3 for an early metal's d and 0.7 for a metal's p."}, "notes": ["Our DFT code projects the states on free atoms' orbitals, made orthogonal by Löwdin's method, and our own script averages over energy, so counts and shares are approximate.", "A shell's centre is the mean energy of the middle 80% of its filled states, over all its element's atoms, and its marks are the means around their 10% and 90% points. Its count includes its share of the bonds, so a formally empty shell has one too.", "Energies are from the valence-band top, and states are counted down to −12 eV, or −17 for Rb 4p, Np 6d, I 5p and Br 4p. A shell may have gaps between its marks, so its centre is a mean and needn't be a level. Weight in a distant band can pull a mark far out, and the centre too.", "In reality the 5f states of Np are much changed by spin–orbit coupling and by correlation, which are left out, so their figures are only a rough guide.", "The shares of the highest filled and the lowest empty state are means over any states that are degenerate with them. Those within 0.3 eV can differ, since a flatter band nearby can outweigh that state.", "The rest of the states lies in shells that aren't named, such as most elements' outer s, or in no orbital, as between the atoms. Most metals' empty p shells aren't projected on, so their neighbours' counts and shares take in part of that weight.", "The d shell of Np is wide enough to take in part of the neighbours' states, so its weight in the filled states can be too high.", "These states are calculated without spin–orbit coupling, which would split Br 4p, I 5p and Rb 4p.", "The remaining notes are on the crystal's structure and ground state.", "A partly filled 5f shell has several states in r²SCAN, and a calculation can end in one that is up to 0.1 eV per atom above the lowest, with another gap and another ranking of the magnetic orders.", "The ground state's moments on neptunium are the spins alone, without the orbital moments that spin–orbit coupling brings. The real moments on neptunium, and their order, may be quite different, or they may vanish.", "r²SCAN puts the filled 5f levels of neptunium too high and the empty ones too low, so the real gap may be much wider than r²SCAN's, as it was by 1.5 to 2 eV in our tests of three dioxides.", "With spin–orbit coupling a gap in r²SCAN+rVV10 is usually too narrow, so it needn't be nearer the real one than the gap without.", "r²SCAN+rVV10 can choose the wrong magnetic order, or give one to a crystal that really has none."], "caution": "The crystal's structure or ground state is in some doubt; see the notes after the results.", "values": {"filled_shells": {"Rb 4p": {"electrons_per_atom": 6.0, "centre_eV": -10.0, "lower_mark_eV": -10.0, "upper_mark_eV": -10.0}, "Np 6d": {"electrons_per_atom": 2.4, "centre_eV": null, "lower_mark_eV": null, "upper_mark_eV": -1.8}, "Np 5f": {"electrons_per_atom": 3.8, "centre_eV": -1.27, "lower_mark_eV": -2.1, "upper_mark_eV": -0.4}, "I 5p": {"electrons_per_atom": 5.0, "centre_eV": -1.49, "lower_mark_eV": -3.9, "upper_mark_eV": -0.1}, "Br 4p": {"electrons_per_atom": 5.2, "centre_eV": -1.9, "lower_mark_eV": -3.1, "upper_mark_eV": -0.8}}, "shares_within_0.3_eV_of_the_valence_band_top_percent": {"I 5p": 78, "Br 4p": 14, "Np 5f": 7, "the rest": 1}, "shares_within_0.3_eV_of_the_conduction_band_bottom_percent": {"Np 5f": 63, "Br 4p": 33, "I 5p": 3, "the rest": 2}, "shares_of_the_highest_filled_state_percent": {"I 5p": 86, "Br 4p": 11, "Np 5f": 2, "the rest": 1}, "shares_of_the_lowest_empty_state_percent": {"Np 5f": 65, "Br 4p": 31, "I 5p": 2, "the rest": 2}}, "structure": {"cell": {"a": 6.821, "b": 7.465, "c": 8.751, "alpha": 68.83, "beta": 80.78, "gamma": 63.89}, "sites": [["Rb", "1a", 0, 0, 0], ["Np", "1f", 0.5, 0, 0.5], ["I", "2i", 0.1608, 0.5277, 0.8906], ["Br", "2i", 0.0765, 0.1639, 0.573], ["Br", "2i", 0.416, 0.9701, 0.2232], ["Br", "2i", 0.4455, 0.4038, 0.3351]], "relaxed_in": "r²SCAN+rVV10", "starting_structure": "a calculated one from the Alexandria database"}, "ground_state": {"method": "r²SCAN+rVV10", "program": "our DFT code", "energy_above_hull_meV_per_atom": 77, "magnetic_order": "antiferromagnetic", "kind_of_order_is_decided_in_this_method": false}, "notes_on_the_results": {"notes": ["Part of Np 6d lies far down, among the s bands, which pull its lower mark down to −14.2 eV, and can pull its centre too, which comes out at −4.48 eV, so neither is given as a value.", "The highest energy at which Rb 4p holds most of the states is −9.94 eV, and the next band begins 5.80 eV above that.", "The remaining notes are on the crystal's structure and ground state.", "The crystal's relaxation moved far from the starting structure.", "The crystal's relaxation began in space group P1 with 10 atoms in the primitive cell, and ended within 0.03 Å of the higher symmetry of space group P-1.", "The magnetic order is undecided, since the lowest states are too close to rank with confidence.", "The gap depends on the order: in r²SCAN+rVV10 and on the same k-points, another state, with a net moment of 2.0 μB per formula unit, has a gap that is 0.10 eV narrower."]}, "run_times": {"this_property": ["Our DFT code, r²SCAN+rVV10 single point with density of states (20 atoms, 60 k-points, 280-point k-mesh for the density of states, spin-polarised): 16 min on 16 vCPUs (Intel Xeon)."]}}